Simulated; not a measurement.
{"material": "amorphous SiO₂/largely crystalline HfO₂ with an oxide layer of 50% Ta and 50% Y, at 3.6×10¹⁴ cations/cm²", "family": "thinner and thicker dipole layers between amorphous silica and largely crystalline hafnia", "design": {"dopant": "Y", "codopant": "Ta", "share": 50, "cations": 4}, "added_cations_1e14_per_cm2": {"Ta": 1.81, "Y": 1.81}, "method": "Learned potentials made this structure. NEP89 quenched the two films, and PET-MAD relaxed them, and then, with every mass set to 25 u, melted the middle of the stack at 5000 K, held it at 3200 K for 4.5 ps, cooled it to 1400 K in 9 ps and then to 100 K, and relaxed it. r²SCAN at 500 eV (PAW, Γ point, dipole correction) then relaxed it for up to 12 steps, towards 0.12 eV/Å. Atoms tagged 0 stayed where the potentials put them, and those tagged 2 moved as one body. The undoped stacks' and crystalline oxides' values were calculated beforehand in the DFT code, with the same PAW files. A threshold shift is the vacuum step of a blank, which is the same stack with a layer of HfO₂, less this stack's. The blank's layer has as many cations as this one. What HSE06 adds to the blank is taken from a blank with eight. No cell was tested for whether bonds still join the silica to the hafnia.", "check_against_measurements": "At this dose the method failed its check. With La, Al and Y, mean shifts from the blank were 0.165 V off, where predicting no shift gives 0.166, though the three came out in the measured order. From the stack with no layer, which wasn't the check's zero, they were 0.05 V off. The measured values were interpolated or scaled from other doses, and the other elements and quantities are unchecked at this one. Measured with Ta alone, in other stacks: about +0.1 V from a cap of unknown dose (Sato et al., VLSI Symposium 2008). Measured with Y alone, in other stacks: −0.14 V for 0.1 nm of its oxide, and −0.22 V for 0.7 nm (Zheng et al., IEEE Transactions on Electron Devices, 2022).", "limits": "There is no silicon channel, gate metal or fixed charge, and the layer was put at the interface by hand. The potentials have no explicit long-range electrostatics. PET-MAD's energies favour large dipoles more than r²SCAN's do, so it probably exaggerates differences between layers. The slab's free faces can set its gap. The melt's height is fixed by an assumed volume for each oxide, which the added thickness mostly repeats.", "note": "This is one small glass. Its step scatters from glass to glass by 0.6 to 1.2 V, depending on the layer, so only the mean of many is a prediction. A state's shares are as the DFT code divides it among the atoms, and another division would give other shares.", "zero_of_the_shifts": "The blank only adds HfO₂ to HfO₂, which should shift nothing, yet its vacuum step lies 0.21 ± 0.05 V from that of the stack with no layer, for an unknown cause. So the zero of these shifts is unsure by about that much, and those from the blank were mostly more negative than the measured ones. This layer's mean shift is negative from the blank and positive from the stack with no layer, so the calculation doesn't show which way it moves a threshold.", "threshold_shift_of_all_cells_V": {"mean": -0.13, "standard_error": 0.082, "cells": 127, "mean_from_the_stack_with_no_layer": 0.084}, "r2SCAN": {"vacuum_step_hafnia_less_silica_eV": -1.54, "slab_gap_eV": 3.654, "highest_filled_state_shares": {"Si": 0.04, "O": 0.96, "Hf": 0.0, "Ta": 0.0, "Y": 0.01}, "lowest_empty_state_shares": {"Si": 0.01, "O": 0.34, "Hf": 0.05, "Ta": 0.6, "Y": 0.0}, "threshold_shift_V": 0.202, "largest_force_left_eV_per_angstrom": 0.105, "dopants": {"Ta": {"effective_coordination_number": 4.52, "oxygen_bond_angstrom": 1.916, "share_of_its_oxygens_on_Si": 0.22, "share_of_its_oxygens_on_Hf": 0.78}, "Y": {"effective_coordination_number": 4.75, "oxygen_bond_angstrom": 2.242, "share_of_its_oxygens_on_Si": 0.4, "share_of_its_oxygens_on_Hf": 0.7}}, "Si_O_Si_bridges": 44, "oxygens_on_one_Si": 8, "O_O_bonds": 0}, "structure_from_the_learned_potentials": {"cell_angstrom": [10.5, 10.5, 28.0], "elements": "Si O O O O Si Si O O O Si O Si O O Si Si O Si Si O O O O O O O Si O O Si O O O O O O O Si O Si Si O O Si O Si O O O O Si O O O O Si O O O Si O O Si O O Si O O Si Si Si O O O O Hf O O Hf Hf O O O O O Hf O O O O O Hf O O O Hf O O O O O O Hf O O Hf Hf Hf O O O O O Hf O O Hf Hf Hf O O Hf O O Hf O O O O Hf Hf O O Hf O Hf O Hf Hf O Hf Hf O Ta Ta O O O Y Y O O O O O", "tags": "111110100100100011010101010011010011110010011010100100100001111001011011112111211211121112121122212211112122121221111112222221212122112222122222111111111111", "positions_angstrom": [[7.524, 3.347, 12.445], [7.001, 4.891, 12.45], [2.486, 9.82, 13.685], [6.703, 7.496, 11.932], [8.943, 3.287, 13.25], [1.683, 9.349, 5.931], [9.11, 7.001, 9.614], [3.358, 4.165, 8.527], [4.925, 0.256, 5.689], [8.808, 8.486, 10.277], [9.61, 0.079, 6.116], [5.833, 0.377, 8.156], [3.206, 1.239, 11.25], [0.012, 7.313, 8.808], [5.95, 8.423, 5.36], [5.747, 9.278, 8.426], [8.456, 1.9, 9.993], [2.63, 5.515, 12.748], [7.364, 8.308, 6.204], [5.436, 1.051, 13.179], [2.105, 6.207, 7.775], [1.912, 7.824, 11.769], [8.967, 1.576, 5.938], [6.983, 8.65, 15.107], [4.511, 8.769, 7.48], [5.624, 8.924, 10.002], [7.072, 8.589, 7.787], [4.584, 9.181, 5.886], [8.05, 0.4, 10.49], [1.705, 1.664, 11.787], [1.116, 0.447, 8.236], [4.128, 1.793, 12.452], [8.209, 4.13, 6.628], [3.106, 8.949, 5.208], [8.267, 9.468, 12.838], [3.248, 10.133, 11.189], [7.652, 2.976, 10.872], [5.864, 10.224, 12.308], [8.014, 2.541, 6.86], [8.266, 6.064, 8.528], [7.803, 6.296, 12.165], [0.682, 6.831, 7.403], [0.907, 7.991, 6.325], [10.269, 10.305, 11.784], [5.653, 8.72, 11.631], [1.533, 2.036, 8.222], [8.819, 9.722, 11.325], [8.243, 2.182, 8.432], [1.508, 5.398, 10.292], [2.145, 10.183, 7.243], [6.48, 2.259, 6.452], [0.518, 0.94, 10.948], [10.131, 0.107, 7.673], [10.202, 5.732, 6.747], [6.585, 2.205, 13.138], [7.892, 6.78, 6.034], [8.597, 5.654, 6.978], [3.987, 2.076, 7.262], [8.492, 9.428, 5.796], [8.836, 6.08, 10.923], [2.429, 6.315, 11.354], [3.627, 6.354, 10.158], [10.038, 2.059, 10.348], [5.31, 1.259, 6.893], [0.48, 10.253, 5.237], [3.578, 1.923, 9.857], [3.064, 2.584, 8.46], [1.172, 0.036, 9.764], [4.316, 8.186, 12.378], [2.675, 5.5, 9.094], [2.895, 9.018, 12.355], [9.316, 2.577, 14.679], [5.51, 5.547, 17.02], [7.302, 5.665, 15.305], [2.061, 9.2, 20.978], [7.367, 0.031, 19.159], [7.227, 9.22, 17.567], [5.565, 8.016, 17.075], [9.059, 9.2, 20.976], [1.898, 6.665, 18.714], [2.589, 5.486, 14.722], [3.811, 8.874, 22.791], [0.584, 5.673, 15.152], [9.197, 5.25, 17.048], [0.38, 0.306, 19.096], [2.057, 1.227, 20.776], [0.456, 4.142, 16.9], [8.627, 10.452, 16.764], [3.907, 5.259, 19.139], [5.56, 3.948, 20.976], [7.466, 2.532, 18.574], [9.061, 3.952, 20.98], [5.472, 6.707, 18.754], [3.614, 7.774, 18.598], [3.81, 1.181, 22.731], [0.309, 6.433, 22.741], [3.812, 10.312, 21.26], [8.215, 3.014, 15.771], [7.31, 6.432, 22.736], [2.061, 3.951, 20.975], [10.038, 2.7, 17.909], [3.69, 0.031, 19.1], [1.99, 3.153, 17.709], [5.676, 1.534, 18.626], [0.313, 3.622, 22.79], [2.3, 5.605, 16.994], [5.56, 7.727, 22.366], [0.309, 10.314, 21.261], [7.271, 4.056, 17.191], [7.309, 3.622, 22.792], [3.934, 2.531, 18.918], [0.309, 8.875, 22.79], [9.058, 1.228, 20.78], [5.533, 2.996, 17.067], [3.813, 4.015, 17.479], [2.452, 0.617, 16.725], [0.322, 2.944, 15.202], [9.106, 1.158, 18.542], [9.074, 6.646, 18.639], [9.059, 7.728, 22.367], [9.061, 6.479, 20.782], [3.812, 6.431, 22.738], [5.56, 2.476, 22.366], [5.558, 1.227, 20.78], [0.31, 1.181, 22.733], [2.146, 1.36, 18.635], [7.308, 8.873, 22.791], [0.3, 7.738, 18.428], [5.558, 6.475, 20.783], [7.237, 7.838, 19.068], [9.06, 2.476, 22.366], [2.059, 7.729, 22.37], [0.34, 5.253, 19.09], [7.27, 5.279, 18.993], [0.31, 5.066, 21.267], [5.561, 9.198, 20.974], [3.811, 5.065, 21.265], [7.311, 1.18, 22.737], [9.293, 6.593, 15.276], [7.311, 5.064, 21.265], [2.059, 6.479, 20.786], [2.06, 2.476, 22.362], [7.311, 10.314, 21.263], [3.81, 3.622, 22.79], [5.983, 6.942, 15.529], [8.628, 9.738, 14.698], [4.276, 6.691, 14.859], [9.316, 0.967, 14.395], [5.669, 0.069, 17.27], [3.818, 9.493, 17.198], [2.726, 1.347, 14.641], [9.958, 8.55, 14.926], [3.206, 3.741, 15.316], [4.821, 0.776, 14.631], [8.742, 6.647, 13.412], [8.451, 7.614, 16.916]]}, "structure_after_r2SCAN": {"cell_angstrom": [10.5, 10.5, 28.0], "elements": "Si O O O O Si Si O O O Si O Si O O Si Si O Si Si O O O O O O O Si O O Si O O O O O O O Si O Si Si O O Si O Si O O O O Si O O O O Si O O O Si O O Si O O Si O O Si Si Si O O O O Hf O O Hf Hf O O O O O Hf O O O O O Hf O O O Hf O O O O O O Hf O O Hf Hf Hf O O O O O Hf O O Hf Hf Hf O O Hf O O Hf O O O O Hf Hf O O Hf O Hf O Hf Hf O Hf Hf O Ta Ta O O O Y Y O O O O O", "tags": "111110100100100011010101010011010011110010011010100100100001111001011011112111211211121112121122212211112122121221111112222221212122112222122222111111111111", "positions_angstrom": [[7.598, 3.162, 12.465], [7.106, 4.724, 12.491], [2.477, 9.698, 13.579], [6.711, 7.311, 11.914], [9.074, 3.004, 13.163], [1.683, 9.349, 5.931], [9.126, 6.95, 9.605], [3.358, 4.165, 8.527], [4.925, 0.256, 5.689], [8.766, 8.408, 10.24], [9.61, 0.079, 6.116], [5.833, 0.377, 8.156], [3.252, 1.149, 11.22], [0.012, 7.313, 8.808], [5.95, 8.423, 5.36], [5.747, 9.278, 8.426], [8.48, 1.83, 9.973], [2.748, 5.395, 12.66], [7.364, 8.308, 6.204], [5.496, 0.878, 13.173], [2.105, 6.207, 7.775], [1.912, 7.736, 11.729], [8.967, 1.576, 5.938], [7.281, 8.275, 15.03], [4.511, 8.769, 7.48], [5.663, 8.85, 9.987], [7.072, 8.589, 7.787], [4.584, 9.181, 5.886], [8.083, 0.322, 10.446], [1.752, 1.564, 11.784], [1.116, 0.447, 8.236], [4.214, 1.633, 12.418], [8.209, 4.13, 6.628], [3.106, 8.949, 5.208], [8.337, 9.269, 12.764], [3.292, 10.042, 11.105], [7.646, 2.856, 10.879], [5.951, 10.07, 12.293], [8.014, 2.541, 6.86], [8.266, 6.064, 8.528], [7.858, 6.145, 12.123], [0.682, 6.831, 7.403], [0.907, 7.991, 6.325], [10.299, 10.211, 11.718], [5.701, 8.584, 11.604], [1.533, 2.036, 8.222], [8.846, 9.639, 11.273], [8.243, 2.182, 8.432], [1.512, 5.359, 10.276], [2.145, 10.183, 7.243], [6.48, 2.259, 6.452], [0.551, 0.877, 10.937], [10.131, 0.107, 7.673], [10.202, 5.732, 6.747], [6.65, 2.041, 13.179], [7.892, 6.78, 6.034], [8.597, 5.654, 6.978], [3.987, 2.076, 7.262], [8.492, 9.428, 5.796], [8.895, 5.98, 10.885], [2.458, 6.247, 11.33], [3.641, 6.337, 10.135], [10.062, 1.992, 10.338], [5.31, 1.259, 6.893], [0.48, 10.253, 5.237], [3.58, 1.904, 9.85], [3.064, 2.584, 8.46], [1.216, -0.002, 9.744], [4.336, 8.086, 12.321], [2.675, 5.5, 9.094], [2.921, 8.923, 12.261], [9.578, 2.238, 14.528], [5.745, 5.144, 16.834], [7.609, 5.289, 15.263], [2.372, 8.735, 20.787], [7.674, -0.399, 18.981], [7.528, 8.806, 17.405], [5.882, 7.596, 16.923], [9.37, 8.735, 20.786], [2.231, 6.255, 18.553], [2.836, 5.167, 14.606], [4.122, 8.409, 22.6], [0.824, 5.323, 15.023], [9.477, 4.872, 16.911], [0.666, -0.127, 18.926], [2.367, 0.762, 20.586], [0.736, 3.776, 16.788], [8.913, 10.08, 16.599], [4.185, 4.838, 18.954], [5.871, 3.483, 20.786], [7.761, 2.11, 18.402], [9.372, 3.487, 20.789], [5.757, 6.284, 18.574], [3.914, 7.37, 18.382], [4.12, 0.716, 22.54], [0.62, 5.968, 22.55], [4.122, 9.848, 21.069], [8.526, 2.616, 15.676], [7.621, 5.967, 22.545], [2.372, 3.487, 20.784], [10.371, 2.285, 17.762], [3.999, -0.386, 18.895], [2.309, 2.674, 17.393], [5.962, 1.115, 18.446], [0.623, 3.157, 22.599], [2.583, 5.206, 16.82], [5.87, 7.262, 22.176], [0.62, 9.85, 21.07], [7.548, 3.673, 17.041], [7.619, 3.157, 22.601], [4.211, 2.116, 18.727], [0.62, 8.41, 22.599], [9.368, 0.763, 20.589], [5.83, 2.589, 16.902], [4.109, 3.595, 17.281], [2.636, 0.127, 16.596], [0.602, 2.601, 15.011], [9.403, 0.754, 18.37], [9.389, 6.246, 18.482], [9.37, 7.263, 22.176], [9.372, 6.014, 20.592], [4.122, 5.967, 22.548], [5.87, 2.011, 22.175], [5.868, 0.762, 20.589], [0.62, 0.717, 22.542], [2.425, 0.93, 18.451], [7.619, 8.408, 22.6], [0.618, 7.314, 18.341], [5.868, 6.01, 20.592], [7.532, 7.401, 18.892], [9.371, 2.012, 22.175], [2.37, 7.264, 22.18], [0.68, 4.792, 18.879], [7.553, 4.848, 18.82], [0.621, 4.602, 21.077], [5.872, 8.733, 20.784], [4.122, 4.6, 21.074], [7.621, 0.716, 22.546], [9.565, 6.269, 15.14], [7.621, 4.599, 21.074], [2.369, 6.014, 20.595], [2.371, 2.012, 22.172], [7.622, 9.85, 21.072], [4.12, 3.158, 22.6], [6.254, 6.557, 15.359], [8.906, 9.412, 14.591], [4.522, 6.379, 14.729], [9.608, 0.636, 14.249], [5.98, -0.341, 17.082], [4.118, 9.108, 16.964], [2.735, 1.123, 14.611], [10.251, 8.226, 14.733], [3.496, 3.418, 15.102], [4.857, 0.527, 14.593], [8.816, 6.489, 13.355], [8.864, 7.294, 16.794]]}, "run_times": ["melt and quench of 2 cells with the learned potential PET-MAD, 64 runs (156 atoms): 2,221 to 5,518 s each on 4 vCPUs (AMD EPYC, Intel Xeon).", "r²SCAN relaxation, 127 runs (156 atoms): 96 to 543 s each on 16 vCPUs (AMD EPYC, Intel Xeon).", "HSE06 single point, 4 runs (156 atoms): 345 to 803 s each on 16 vCPUs (AMD EPYC, Intel Xeon)."]}